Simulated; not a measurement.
{"formula": "ZnH2Cl2", "space_group": "P4_2/mmc", "property": "electric field gradients and quadrupole couplings", "method": {"name": "r²SCAN+rVV10", "program": "dft", "known_error": "In our tests on 74 crystals, 83 quadrupole couplings of various elements lay typically 10% from the measured ones, and within 25% four times in five, though small ones can be far off."}, "notes": ["The gradients are for atoms at rest. Vzz is the tensor's principal value of largest size. A coupling is the size of eQVzz/h, for the isotope's tabulated quadrupole moment Q (Stone, IAEA, INDC(NDS)-0833, 2021).", "Our tests had no ²H.", "The remaining notes are on the crystal's structure and ground state.", "The gap in r²SCAN+rVV10 is typically 20 to 30% too narrow, by our tests."], "values": {"sites": {"Zn": {"Vzz_1e21_V_per_m2": 0.59, "asymmetry": 0.0, "isotope": "67Zn", "quadrupole_coupling_size_MHz": 1.73, "highest_NQR_line_MHz": 0.518}, "H": {"Vzz_1e21_V_per_m2": 3.23, "asymmetry": 0.0, "isotope": "2H", "quadrupole_coupling_size_MHz": 0.223, "highest_NQR_line_MHz": 0.168}, "Cl": {"Vzz_1e21_V_per_m2": -12.4, "asymmetry": 0.78, "Vzz_axis": "at right angles to c", "isotope": "35Cl", "quadrupole_coupling_size_MHz": 24.4, "highest_NQR_line_MHz": 13.4}}}, "structure": {"cell": {"a": 3.668, "c": 13.462}, "sites": [["Zn", "2e", 0, 0, 0.25], ["H", "4k", 0.1015, 0.5, 0.5], ["Cl", "4i", 0, 0.5, 0.15]], "relaxed_in": "r²SCAN+rVV10", "starting_structure": "a calculated one from the Alexandria database"}, "ground_state": {"method": "r²SCAN+rVV10", "program": "dft", "energy_above_hull_meV_per_atom": 6, "magnetic_order": "none"}, "notes_on_the_results": {"notes": ["By Löwdin's projections, Cl's p orbital along the axis of Vzz holds 1.98 electrons, and the two across it 1.83 each on average. These counts move charge from anions to cations, so they compare only between sites with like neighbours, and to about 0.03 electron. In our tests an imbalance of under 0.2 electron followed the gradient poorly.", "The remaining notes are on the crystal's structure and ground state.", "The crystal's relaxation began in space group C2/c with 10 atoms in the primitive cell, and ended within 0.03 Å of the higher symmetry of space group P4_2/mmc."]}, "run_times": {"this_property": ["r²SCAN+rVV10 single point with electric field gradients (10 atoms, 196 k-points): 23 s on 4 vCPUs (Intel Xeon).", "r²SCAN+rVV10 single point (10 atoms, 196 k-points): 30 s on 4 vCPUs (Intel Xeon).", "Together these used 3.5 vCPU-minutes."]}}